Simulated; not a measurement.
{"material": "amorphous SiO₂/largely crystalline HfO₂ with an oxide layer of 75% Al and 25% Te", "family": "dipole layers between amorphous silica and largely crystalline hafnia", "design": {"dopant": "Al", "codopant": "Te", "share": 25}, "added_cations_1e14_per_cm2": {"Al": 5.44, "Te": 1.81}, "method": "Learned potentials made this structure. NEP89 quenched the two films, and PET-MAD relaxed them, and then, with every mass set to 25 u, melted the middle of the stack at 5000 K, held it at 3200 K for 4.5 ps, cooled it to 1400 K in 9 ps and then to 100 K, and relaxed it. r²SCAN at 500 eV (PAW, Γ point, dipole correction) then relaxed it for up to 12 steps, towards 0.12 eV/Å. Atoms tagged 0 stayed where the potentials put them, and those tagged 2 moved as one body. The undoped stacks' and crystalline oxides' values were calculated beforehand in the DFT code, with the same PAW files. A threshold shift is the vacuum step of a blank, which is the same stack with a layer of HfO₂, less this stack's.", "check_against_measurements": "This method missed its check: for six elements, differences between mean shifts were 0.32 V off, where 0.25 was allowed and predicting no change gives 0.44. That supports a large change's direction, and not its size. The other quantities are unchecked. Measured with Al alone, in other stacks: +40 mV for each 10¹⁴/cm² (Suarez-Segovia et al., IEEE Electron Device Letters), and +0.12 V for 0.56 nm of its oxide (Zheng et al., IEEE Transactions on Electron Devices, 2022). No measured shift was compared for Te.", "limits": "There is no silicon channel, gate metal or fixed charge, and the layer was put at the interface by hand. The potentials have no explicit long-range electrostatics. PET-MAD's energies favour large dipoles more than r²SCAN's do, so it probably exaggerates differences between layers. The slab's free faces can set its gap. The melt's height is fixed by an assumed volume for each oxide, which the added thickness mostly repeats.", "note": "This is one small glass. Its step scatters from glass to glass by 0.6 to 1.2 V, depending on the layer, so only the mean of many is a prediction. A state's shares are as the DFT code divides it among the atoms, and another division would give other shares.", "zero_of_the_shifts": "The blank only adds HfO₂ to HfO₂, which should shift nothing, yet its vacuum step lies 0.26 ± 0.05 V from that of the stack with no layer, for an unknown cause. So the zero of these shifts is unsure by about that much, and those from the blank were mostly more negative than the measured ones. This layer's mean shift is negative from the blank and positive from the stack with no layer, so the calculation doesn't show which way it moves a threshold.", "threshold_shift_of_all_cells_V": {"mean": -0.056, "standard_error": 0.079, "cells": 127, "mean_from_the_stack_with_no_layer": 0.21}, "r2SCAN": {"vacuum_step_hafnia_less_silica_eV": -2.351, "slab_gap_eV": 3.668, "highest_filled_state_shares": {"Si": 0.02, "O": 0.8, "Hf": 0.01, "Al": 0.01, "Te": 0.16}, "lowest_empty_state_shares": {"Si": 0.01, "O": 0.47, "Hf": 0.22, "Al": 0.02, "Te": 0.27}, "threshold_shift_V": 0.933, "largest_force_left_eV_per_angstrom": 0.095, "dopants": {"Al": {"effective_coordination_number": 3.88, "oxygen_bond_angstrom": 1.766, "share_of_its_oxygens_on_Si": 0.3, "share_of_its_oxygens_on_Hf": 0.65}, "Te": {"effective_coordination_number": 3.4, "oxygen_bond_angstrom": 1.922, "share_of_its_oxygens_on_Si": 0.57, "share_of_its_oxygens_on_Hf": 0.43}}, "Si_O_Si_bridges": 42, "oxygens_on_one_Si": 12, "O_O_bonds": 0}, "structure_from_the_learned_potentials": {"cell_angstrom": [10.5, 10.5, 29.0], "elements": "Si O O Si Si Si Si O O Si Si O Si O O O O O O Si O O Si O O O O Si O Si O Si O O O O O O Si O O O Si O Si O Si Si O Si O Si Si O O Si O O O O O O O Si O Si O O O O O O O O O Hf Hf Hf O O O Hf O Hf O Hf O Hf Hf Hf O O O Hf O O Hf Hf O O Hf Hf O O O Hf O O Hf O O Hf O O O O O Hf Hf O O Hf O O Hf O O Hf Hf O O O O O O O O O O O Hf O O O O Al O O Al Al O Te O Al O O Al Te O O O O O Al O", "tags": "000110000011010101110110011001011111011101001111100011011110010010101010121212222212222122112112112121211122111211212122112212222111211211211122111111111111111111111", "positions_angstrom": [[0.76, 0.581, 5.951], [4.452, 4.374, 8.116], [8.65, 3.185, 6.84], [3.761, 4.697, 13.841], [0.176, 2.965, 11.712], [4.683, 7.5, 6.65], [5.706, 1.906, 6.043], [0.191, 9.733, 6.657], [2.17, 0.05, 5.298], [8.631, 1.666, 6.25], [7.93, 6.688, 10.799], [3.372, 5.69, 9.801], [9.533, 9.768, 7.8], [2.226, 0.784, 14.616], [4.379, 6.017, 6.037], [3.277, 1.389, 12.289], [1.183, 1.844, 6.876], [0.18, 1.74, 10.662], [0.685, 4.404, 11.023], [8.45, 2.986, 13.78], [5.341, 3.475, 5.778], [5.238, 9.733, 11.867], [6.558, 5.251, 13.08], [3.704, 10.429, 7.553], [3.813, 7.754, 8.006], [0.8, 8.992, 16.282], [9.534, 6.402, 10.607], [9.352, 4.511, 7.443], [2.787, 3.875, 6.14], [2.476, 1.956, 13.569], [4.206, 8.718, 5.66], [0.064, 5.415, 9.865], [10.139, 9.987, 9.298], [7.84, 7.987, 11.681], [6.71, 6.5, 14.084], [5.783, 10.274, 9.408], [7.197, 1.58, 5.5], [7.68, 0.199, 11.252], [3.362, 4.168, 9.307], [7.224, 5.484, 11.62], [8.646, 0.603, 7.493], [3.705, 3.504, 10.731], [1.56, 3.396, 7.087], [2.054, 3.38, 8.632], [2.792, 7.035, 9.191], [9.227, 3.223, 12.368], [2.156, 8.722, 11.661], [4.062, 1.973, 11.028], [2.92, 8.03, 10.436], [7.62, 7.162, 7.799], [9.89, 1.242, 5.257], [4.726, 0.668, 8.583], [6.148, 0.211, 10.95], [5.644, 1.752, 11.202], [8.622, 8.436, 7.796], [0.148, 0.102, 10.725], [7.228, 6.812, 9.329], [3.664, 1.277, 9.624], [4.982, 4.937, 12.842], [9.582, 4.357, 9.039], [0.354, 4.46, 6.808], [1.66, 10.061, 10.951], [4.675, 0.869, 5.323], [4.265, 4.461, 6.492], [10.006, 10.023, 12.068], [3.661, 10.243, 5.928], [1.163, 6.424, 9.072], [8.454, 5.859, 7.214], [3.007, 9.004, 13.0], [5.608, 1.663, 7.66], [7.126, 3.891, 13.729], [6.298, 7.531, 6.912], [4.767, 5.153, 20.052], [6.596, 1.646, 23.74], [4.735, 7.119, 17.794], [5.158, 1.645, 22.215], [6.268, 1.794, 18.374], [10.414, 5.14, 22.21], [6.27, 10.394, 21.928], [9.041, 5.139, 23.679], [3.744, 6.9, 21.735], [10.408, 1.644, 22.212], [7.781, 1.506, 16.75], [5.156, 8.646, 22.22], [3.742, 10.398, 21.732], [7.743, 10.393, 23.313], [9.002, 3.385, 21.727], [3.694, 6.84, 19.602], [7.746, 6.893, 23.313], [7.747, 3.39, 23.311], [4.686, 2.896, 17.962], [2.224, 6.756, 17.873], [3.785, 8.65, 23.692], [7.163, 0.161, 15.245], [7.523, 7.21, 19.063], [8.996, 6.895, 21.728], [3.74, 10.431, 19.444], [8.918, 0.041, 19.719], [1.344, 8.645, 23.74], [9.837, 5.308, 19.901], [2.493, 6.895, 23.317], [8.705, 3.396, 19.607], [6.279, 3.393, 21.919], [2.017, 3.556, 18.108], [5.143, 10.419, 18.024], [3.661, 3.402, 19.525], [1.03, 3.392, 21.92], [6.602, 5.141, 23.74], [1.021, 1.744, 18.422], [3.798, 8.612, 15.379], [7.192, 3.646, 18.516], [2.495, 3.393, 23.314], [5.003, 1.617, 20.108], [2.475, 8.708, 19.631], [1.022, 6.895, 21.927], [4.998, 8.582, 20.016], [1.02, 10.396, 21.926], [6.303, 8.474, 18.182], [2.491, 10.396, 23.316], [9.037, 8.645, 23.683], [1.014, 7.65, 12.302], [3.458, 6.955, 16.232], [3.786, 1.645, 23.689], [3.752, 3.391, 21.731], [0.926, 5.207, 18.479], [6.271, 6.896, 21.929], [1.35, 5.142, 23.74], [10.407, 8.646, 22.212], [5.162, 5.142, 22.216], [10.016, 8.477, 20.012], [9.334, 3.453, 15.059], [7.552, 9.947, 18.572], [8.993, 10.396, 21.726], [1.402, 6.574, 15.19], [10.392, 10.432, 18.441], [6.597, 8.644, 23.743], [2.515, 1.606, 19.761], [9.343, 7.126, 14.87], [1.344, 1.648, 23.741], [7.709, 1.646, 19.904], [0.936, 8.747, 18.395], [10.224, 1.812, 20.062], [3.79, 5.144, 23.685], [9.036, 1.64, 23.686], [3.36, 3.18, 14.177], [7.714, 7.703, 14.784], [0.327, 1.433, 16.441], [5.35, 0.107, 14.496], [9.003, 6.965, 19.861], [1.497, 0.138, 16.019], [7.907, 9.287, 13.953], [0.794, 6.104, 13.37], [2.54, 5.483, 13.043], [8.397, 9.506, 12.252], [1.136, 2.673, 12.982], [9.946, 3.359, 17.945], [0.037, 7.429, 16.017], [4.809, 8.961, 13.621], [4.054, 5.421, 15.246], [10.295, 6.974, 17.743], [8.045, 1.436, 14.036], [2.266, 0.071, 17.701], [2.193, 5.316, 19.941], [9.348, 2.44, 16.444], [7.011, 8.624, 16.194]]}, "structure_after_r2SCAN": {"cell_angstrom": [10.5, 10.5, 29.0], "elements": "Si O O Si Si Si Si O O Si Si O Si O O O O O O Si O O Si O O O O Si O Si O Si O O O O O O Si O O O Si O Si O Si Si O Si O Si Si O O Si O O O O O O O Si O Si O O O O O O O O O Hf Hf Hf O O O Hf O Hf O Hf O Hf Hf Hf O O O Hf O O Hf Hf O O Hf Hf O O O Hf O O Hf O O Hf O O O O O Hf Hf O O Hf O O Hf O O Hf Hf O O O O O O O O O O O Hf O O O O Al O O Al Al O Te O Al O O Al Te O O O O O Al O", "tags": "000110000011010101110110011001011111011101001111100011011110010010101010121212222212222122112112112121211122111211212122112212222111211211211122111111111111111111111", "positions_angstrom": [[0.76, 0.581, 5.951], [4.452, 4.374, 8.116], [8.65, 3.185, 6.84], [3.802, 4.912, 13.857], [0.246, 3.077, 11.643], [4.683, 7.5, 6.65], [5.706, 1.906, 6.043], [0.191, 9.733, 6.657], [2.17, 0.05, 5.298], [8.631, 1.666, 6.25], [7.993, 6.8, 10.781], [3.341, 5.72, 9.787], [9.533, 9.768, 7.8], [2.338, 0.99, 14.592], [4.379, 6.017, 6.037], [3.437, 1.504, 12.318], [1.183, 1.844, 6.876], [0.22, 1.848, 10.597], [0.762, 4.501, 10.965], [8.537, 3.188, 13.719], [5.341, 3.475, 5.778], [5.379, 9.864, 11.859], [6.621, 5.436, 13.105], [3.704, 10.429, 7.553], [3.813, 7.754, 8.006], [0.873, 9.331, 16.284], [9.577, 6.464, 10.564], [9.352, 4.511, 7.443], [2.787, 3.875, 6.14], [2.578, 2.136, 13.52], [4.206, 8.718, 5.66], [0.081, 5.46, 9.812], [10.171, 10.021, 9.288], [7.968, 8.125, 11.634], [6.834, 6.672, 14.118], [5.807, 10.28, 9.383], [7.197, 1.58, 5.5], [7.786, 0.318, 11.132], [3.352, 4.199, 9.294], [7.28, 5.642, 11.651], [8.646, 0.603, 7.493], [3.745, 3.562, 10.717], [1.56, 3.396, 7.087], [2.054, 3.38, 8.632], [2.775, 7.066, 9.168], [9.304, 3.383, 12.305], [2.211, 8.857, 11.627], [4.148, 2.047, 10.998], [2.884, 8.071, 10.411], [7.62, 7.162, 7.799], [9.89, 1.242, 5.257], [4.726, 0.668, 8.583], [6.248, 0.312, 10.867], [5.74, 1.852, 11.092], [8.622, 8.436, 7.796], [0.2, 0.212, 10.675], [7.238, 6.856, 9.339], [3.694, 1.293, 9.643], [5.034, 5.178, 12.883], [9.582, 4.357, 9.039], [0.354, 4.46, 6.808], [1.725, 10.194, 10.909], [4.675, 0.869, 5.323], [4.265, 4.461, 6.492], [10.082, 10.188, 12.058], [3.661, 10.243, 5.928], [1.16, 6.472, 8.998], [8.454, 5.859, 7.214], [3.126, 9.166, 12.917], [5.608, 1.663, 7.66], [7.18, 4.052, 13.712], [6.298, 7.531, 6.912], [4.883, 5.567, 20.016], [6.716, 2.071, 23.691], [4.839, 7.472, 17.763], [5.278, 2.07, 22.165], [6.38, 2.25, 18.285], [10.534, 5.566, 22.161], [6.39, 10.819, 21.878], [9.161, 5.564, 23.629], [3.865, 7.326, 21.685], [10.528, 2.07, 22.162], [7.869, 1.82, 16.701], [5.276, 9.071, 22.17], [3.863, 10.823, 21.682], [7.864, 10.818, 23.263], [9.123, 3.81, 21.677], [3.808, 7.249, 19.564], [7.866, 7.318, 23.263], [7.867, 3.815, 23.261], [4.792, 3.353, 17.892], [2.322, 7.16, 17.871], [3.905, 9.075, 23.643], [7.226, 0.406, 15.198], [7.645, 7.525, 19.035], [9.116, 7.32, 21.678], [3.885, 10.834, 19.377], [9.036, 0.442, 19.669], [1.464, 9.07, 23.69], [9.973, 5.697, 19.877], [2.614, 7.32, 23.267], [8.828, 3.797, 19.544], [6.399, 3.818, 21.87], [2.121, 3.959, 18.085], [5.303, 10.833, 17.979], [3.78, 3.81, 19.474], [1.15, 3.818, 21.87], [6.722, 5.566, 23.69], [1.138, 2.13, 18.373], [3.841, 8.866, 15.342], [7.314, 4.08, 18.466], [2.615, 3.818, 23.264], [5.129, 2.064, 20.042], [2.616, 9.115, 19.619], [1.143, 7.32, 21.877], [5.136, 8.985, 19.961], [1.141, 10.821, 21.876], [6.439, 8.79, 18.161], [2.611, 10.821, 23.267], [9.157, 9.07, 23.633], [1.06, 7.847, 12.355], [3.549, 7.225, 16.216], [3.906, 2.07, 23.639], [3.872, 3.816, 21.681], [1.057, 5.605, 18.474], [6.391, 7.321, 21.879], [1.47, 5.567, 23.69], [10.528, 9.071, 22.163], [5.283, 5.567, 22.166], [10.151, 8.877, 19.985], [9.433, 3.707, 14.97], [7.713, 10.221, 18.564], [9.113, 10.821, 21.676], [1.463, 6.856, 15.238], [10.53, 10.824, 18.425], [6.717, 9.069, 23.693], [2.648, 1.994, 19.693], [9.429, 7.428, 14.907], [1.464, 2.073, 23.691], [7.83, 2.04, 19.788], [1.073, 9.138, 18.388], [10.358, 2.228, 20.024], [3.91, 5.569, 23.635], [9.157, 2.065, 23.636], [3.412, 3.386, 14.15], [7.785, 7.948, 14.764], [0.45, 1.764, 16.403], [5.417, 0.333, 14.452], [9.164, 7.363, 19.777], [1.599, 0.446, 16.008], [7.917, 9.509, 13.888], [0.838, 6.332, 13.431], [2.557, 5.682, 13.084], [8.473, 9.661, 12.192], [1.225, 2.78, 12.899], [10.035, 3.673, 17.877], [0.12, 7.769, 16.042], [4.896, 9.175, 13.593], [4.073, 5.639, 15.271], [10.379, 7.365, 17.788], [8.164, 1.636, 14.004], [2.393, 0.415, 17.67], [2.308, 5.723, 19.929], [9.446, 2.735, 16.381], [7.105, 8.905, 16.168]]}, "run_times": ["melt and quench of 2 cells with the learned potential PET-MAD, 64 runs (165 atoms): 1,908 to 4,987 s each on 4 vCPUs (AMD EPYC, Intel Xeon).", "r²SCAN relaxation, 128 runs (165 atoms): 108 to 736 s each on 16 vCPUs (AMD EPYC, Intel Xeon).", "HSE06 single point, 4 runs (165 atoms): 373 to 729 s each on 16 vCPUs (AMD EPYC, Intel Xeon)."]}